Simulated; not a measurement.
{"formula": "Rb3Tm2PuS6", "space_group": "C2/m", "property": "band gap", "method": {"name": "HSE06, without phonons or spin–orbit coupling", "program": "our DFT code", "known_error": "We have no test on such magnets, and in our tests on four magnetic dioxides of actinides HSE06 missed the measured gap by 0.3 eV on average."}, "notes": ["The least direct gap is taken within one spin.", "Real 4f levels can lie within the gap, and absorb light below it.", "HSE06 with spin–orbit coupling isn't set up here for magnets.", "Spin–orbit coupling, which is left out, splits a partly filled f shell, and may change this gap markedly.", "Coordinates of k are in the reciprocal axes of the conventional cell.", "The remaining notes are on the crystal's structure and ground state.", "Tm is calculated as trivalent, with its 4f electrons held in the core, so their moment and levels are left out. Its PAW file is pslibrary's, regenerated with an added f projector that was set by agreement with VASP.", "Tm's empty 4f level may really lie below the conduction band, and narrow the gap.", "A partly filled 5f shell has several states in r²SCAN, and a calculation can end in one that is up to 0.1 eV per atom above the lowest, with another gap and another ranking of the magnetic orders.", "r²SCAN puts the filled 5f levels of plutonium too high and the empty ones too low, so the real gap may be much wider than r²SCAN's.", "r²SCAN+rVV10 can choose the wrong magnetic order, or give one to a crystal that really has none."], "caution": "The crystal's structure or ground state is in some doubt; see the notes after the results.", "structure": {"cell": {"a": 6.982, "b": 12.147, "c": 7.942, "beta": 107.13}, "sites": [["Rb", "2a", 0, 0, 0], ["Rb", "4g", 0, 0.3349, 0], ["Tm", "4h", 0, 0.1668, 0.5], ["Pu", "2d", 0, 0.5, 0.5], ["S", "4i", 0.2216, 0, 0.6921], ["S", "8j", 0.2351, 0.3284, 0.6926]], "relaxed_in": "r²SCAN+rVV10", "starting_structure": "a calculated one from the Alexandria database"}, "values": {"band_gap_eV": 2.47, "gap_type": "indirect", "valence_top_at": "Γ", "conduction_bottom_at": "zone-boundary point k = (0.5, 0.5, −0.5)", "least_direct_gap_eV": 2.85, "least_direct_gap_at": "zone-boundary point k = (0.5, 0.5, −0.5)", "band_gap_with_spin_orbit_eV": null}, "ground_state": {"method": "r²SCAN+rVV10", "program": "our DFT code", "energy_above_hull_meV_per_atom": 4, "band_gap_eV": 1.0, "magnetic_order_without_4f_moments": "ferromagnetic", "kind_of_order_is_decided_in_this_method": false}, "notes_on_the_results": {"notes": ["Both edges belong to the majority spin.", "The remaining notes are on the crystal's structure and ground state.", "The ground state's moments on plutonium are the spins alone, without the orbital moments that spin–orbit coupling brings. The real moments on plutonium, and their order, may be quite different, or they may vanish.", "The magnetic order is undecided, since the lowest states are too close to rank with confidence.", "The gap depends on the order: in r²SCAN+rVV10 and on the same k-points, another state, with opposed spins and no net moment, has a gap that is 0.05 eV wider."]}, "run_times": {"this_property": ["Our DFT code, HSE06 single point with band energies, 2 runs (12 atoms, 3×3×3 k-mesh, bands at 7 k-points, spin-polarised): 5.3 to 6.3 min each on 16 vCPUs (Intel Xeon).", "Our DFT code, PBEsol+U single point, 2 runs (12 atoms, 12 k-points, spin-polarised): 6 to 11 s each on 4 vCPUs (AMD EPYC).", "Our DFT code, PBEsol+U search for the lowest filling of the orbitals (12 atoms, 12 k-points, spin-polarised, light settings): 31 s on 4 vCPUs (AMD EPYC).", "Together these used 3.1 vCPU-hours."]}}